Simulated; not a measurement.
{"material": "amorphous Nb₄₀Ta₃₀Ti₃₀ oxide", "nominal_atomic_percent": {"Nb": 11.94, "O": 70.15, "Ta": 8.96, "Ti": 8.96}, "how_its_cells_were_made": "The learned potential PET-MAD-S 1.6 cooled 6 melts of about 100 atoms (starting temperature 4100 to 4400 K) at 90 to 97 K/ps, with its pressure corrected to DFT's, to 45% of their starting temperature, and then to 300 K in a few ps. VASP, in r²SCAN+rVV10 without spin, then relaxed each glass's atoms and volume at 0 K. Springs kept the hot anions from pairing. So fast a quench leaves more disorder than a real glass has, and the composition may really crystallise or unmix.", "cell": "Number 2 of 6. One cell's values scatter about the glass's.", "atoms_in_the_cell": {"Nb": 13, "O": 73, "Ta": 9, "Ti": 9}, "structure": {"method": "A learned potential's quench, last relaxed in r²SCAN+rVV10 by our DFT code.", "cubic_cell_side_angstrom": 11.305, "positions_angstrom": {"Nb": [[3.76, 6.57, 2.0], [0.64, 7.0, 3.99], [5.9, 7.98, 4.58], [9.5, 0.5, 6.31], [7.25, 10.35, 10.32], [3.05, 0.39, 7.85], [2.69, 8.67, 6.33], [9.86, 3.29, 1.33], [4.94, 8.63, 9.02], [11.06, 5.16, 8.17], [5.26, 5.1, 10.06], [6.14, 0.41, 5.0], [6.64, 3.69, 1.3]], "O": [[1.45, 5.27, 9.24], [2.24, 4.47, 6.61], [10.87, 0.23, 10.55], [0.49, 3.23, 8.13], [2.63, 5.61, 0.82], [9.76, 10.17, 2.32], [2.03, 6.92, 5.71], [5.39, 5.24, 0.7], [2.61, 2.78, 1.68], [6.04, 2.64, 7.73], [3.63, 8.36, 1.18], [6.72, 4.53, 3.03], [4.97, 0.49, 3.56], [6.54, 3.49, 10.61], [8.46, 4.45, 0.64], [0.22, 4.03, 0.99], [10.29, 1.0, 7.88], [1.49, 2.68, 10.29], [4.38, 0.82, 9.06], [7.97, 0.42, 3.94], [7.55, 0.75, 6.65], [0.37, 5.22, 4.17], [10.94, 7.24, 2.43], [7.12, 0.84, 9.69], [5.99, 7.52, 7.76], [6.11, 10.14, 8.55], [4.11, 4.9, 8.26], [6.3, 9.79, 4.85], [3.42, 9.42, 10.01], [4.76, 6.84, 9.99], [10.28, 4.83, 6.43], [0.79, 9.32, 3.44], [10.89, 0.22, 4.99], [3.04, 9.74, 4.85], [4.39, 7.53, 5.57], [7.83, 2.18, 1.59], [10.7, 7.71, 5.27], [1.52, 0.53, 8.8], [2.07, 0.58, 3.3], [11.22, 9.16, 8.66], [9.68, 3.83, 3.17], [5.46, 7.4, 2.89], [0.24, 6.87, 7.67], [9.72, 5.29, 9.4], [10.2, 1.47, 1.82], [7.45, 4.77, 6.45], [8.9, 7.39, 7.58], [3.65, 9.83, 7.57], [9.4, 9.96, 6.59], [3.6, 3.87, 10.39], [8.49, 3.13, 8.3], [3.1, 2.39, 7.5], [0.69, 2.72, 5.0], [0.97, 9.49, 6.31], [10.12, 8.51, 0.19], [6.98, 5.4, 9.07], [2.4, 7.1, 3.14], [3.61, 0.09, 1.05], [9.22, 2.47, 5.65], [2.19, 0.73, 6.0], [8.87, 9.86, 9.68], [3.59, 2.67, 4.37], [7.25, 7.07, 5.38], [4.07, 5.05, 3.12], [4.89, 4.94, 5.61], [5.18, 2.7, 2.19], [6.06, 8.88, 10.6], [9.92, 2.74, 10.51], [1.04, 9.62, 0.5], [6.34, 2.5, 4.99], [7.55, 10.88, 0.86], [4.99, 0.47, 6.46], [3.37, 7.41, 7.82]], "Ta": [[8.64, 0.38, 2.2], [10.44, 8.37, 7.05], [3.6, 1.32, 2.43], [5.23, 3.88, 4.04], [10.49, 3.77, 4.89], [3.55, 5.87, 6.63], [2.46, 3.77, 8.79], [1.29, 10.71, 4.57], [11.2, 1.73, 9.5]], "Ti": [[2.38, 2.59, 5.72], [6.06, 0.89, 8.2], [7.37, 6.48, 7.25], [2.9, 9.74, 0.37], [10.99, 8.94, 1.72], [2.02, 3.91, 0.47], [10.69, 9.71, 10.26], [8.28, 4.05, 9.77], [7.47, 3.03, 6.65]]}}, "density": {"method": "The volume that VASP's r²SCAN+rVV10 gave after the learned potential's quench.", "known_error": "It was 4% from the measured density (root mean square) in 45 oxide glasses and dense films.", "g_per_cm3": 5.1}, "thermal_conductivity": {"method": "Calculated by the harmonic theory of Allen and Feldman, in r²SCAN+rVV10 without spin, by our plane-wave PAW DFT code. That relaxed the cell's atoms again at its volume, to 0.003 eV/Å, and found its force constants by perturbation theory, at 500 eV and Γ. They were interpolated to 4×4×4 wavevectors, with the long-ranged forces of the Born charges. A mode's diffusivity sums its couplings to the others by the heat flux, and we gave that sum's delta function a Gaussian's standard deviation of 1.1 meV, which is four spacings of the lower half of the modes. The modes have Bose–Einstein statistics, and the structure is frozen at every temperature. Anharmonicity, the long free paths of sound waves, any electrons' heat and a film's interfaces are left out.", "known_error": "It usually reads low, and it failed its check on films. For about 55 bulk oxide glasses at room temperature, it gave a median 0.8 of the measured value, and 0.65 to 1.1 for eight in ten. About a quarter of those were measured as diffusivities, which we multiplied by our own heat capacities. For 19 oxide and nitride films the median was 0.8 too, but that range was 0.5 to 1.6, and it predicted the changes between one laboratory's films no better than assuming none. In–Zn and In–Ga–Zn oxides read 0.45 to 0.75, and no oxide of Hf or Zr could be checked. Other temperatures are nearly unchecked, and the cold values can be much lower still, as Si₃N₄'s was at 100 K.", "at_300_k_w_per_m_k": 0.769, "along_x_y_and_z_at_300_k_w_per_m_k": [0.722, 0.82, 0.766], "by_temperature_w_per_m_k": {"100 K": 0.384, "150 K": 0.535, "200 K": 0.64, "250 K": 0.715, "300 K": 0.769, "400 K": 0.839, "500 K": 0.88, "600 K": 0.904}}, "dielectric_response": {"method": "Perturbation theory in r²SCAN+rVV10 by our DFT code, on a shifted 2×2×2 mesh, with the ions' part from the harmonic modes at Γ. One soft mode can dominate that part in a cell.", "known_error": "These weren't themselves checked against measurements. In 356 oxide cells both constants were a median 2% above those of a method in VASP, whose static constant erred by about 25% against measured oxides. That one was 1.6 to 1.8 times too high for five of nine films with much La or Zr, and only 0.4 to 0.6 of the four highest measured constants, those of Nb₂O₅, SrTa₂O₆, LaLuO₃ and a bismuth borate.", "electronic_dielectric_constant": 4.65, "static_dielectric_constant": 26.2, "mean_born_charges_e": {"Nb": 6.35, "O": -2.6, "Ta": 6.67, "Ti": 5.25}}, "run_times": ["r²SCAN+rVV10 relaxation, perturbation theory with a field and Allen–Feldman sums in our DFT code (104 atoms): 739 s on 16 vCPUs (AMD EPYC)."]}